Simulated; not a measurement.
{"formula": "AuS", "space_group": "C2/m", "property": "Seebeck coefficient against doping and temperature", "of": {"carriers": "electrons"}, "method": {"name": "Boltzmann equation at a constant relaxation time, on HSE06's bands with spin–orbit coupling, as our own script fitted them to its levels and r²SCAN's", "program": "The DFT code and BoltzTraP2 26.3.1", "known_error": "In our tests on 16 doped crystals with gaps under 1 eV in r²SCAN, it missed 66 measured coefficients by 20 μV/K in the median, and nine in ten by under 70."}, "notes": ["BoltzTraP2 interpolated the bands from 667 k-points that symmetry leaves distinct, and misses further points near the edges by about 1 meV.", "Each mass is that of one parabolic band with as many electrons and the same conductivity or Seebeck coefficient. Those are of the electrons alone, and count the undoped crystal's own among them.", "The values without an axis are for grains of all orientations side by side. In so low a symmetry the axes are the conductivity's principal ones, which are found anew at each doping and temperature.", "While one sign of carrier conducts, the coefficient depends on how the relaxation time changes with energy, and not on its length. The second set of values has scattering in proportion to the density of states, which in doped crystals missed measurements by more, nearly always falling short, and sometimes had the wrong sign.", "The highest power factor is sought among the dopings of 10¹⁷ to 10²¹ per cm³ that give the coefficient the carriers' own sign, and leave the Fermi level within 0.5 eV of the gap.", "Doping only moves the Fermi level in the static crystal's bands, which is crude at 10²¹ per cm³. Phonon drag and polarons are left out, and whether the crystal can be so doped or so heated isn't calculated."], "caution": "Some of these results are doubtful; see the notes after them.", "values": {"net_doping_per_cm3": [1e+18, 1e+19, 1e+20, 1e+21], "seebeck_coefficient_microvolt_per_K": {"300 K": [-493, -297, -116, -27], "600 K": [-574, -376, -186, -53], "900 K": [-575, -425, -232, -79]}, "seebeck_coefficient_with_scattering_by_density_of_states_microvolt_per_K": {"300 K": [-457, -262, -89, -9], "600 K": [-535, -337, -149, -20], "900 K": [-547, -381, -188, -34]}, "seebeck_coefficient_by_axis_microvolt_per_K": {"best conducting": {"300 K": [-491, -295, -114, -27], "600 K": [-570, -373, -182, -54], "900 K": [-571, -425, -232, -81]}, "second": {"300 K": [-493, -296, -116, -25], "600 K": [-574, -376, -186, -50], "900 K": [-590, -420, -228, -75]}, "third": {"300 K": [-527, -329, -141, -33], "600 K": [-608, -410, -215, -64], "900 K": [-494, -456, -262, -92]}}, "conductivity_over_relaxation_time_1e18_per_ohm_m_s": {"300 K": [0.083, 0.83, 8.2, 64], "600 K": [0.08, 0.8, 7.8, 63], "900 K": [0.082, 0.75, 7.4, 61]}, "conductivity_over_relaxation_time_by_axis_1e18_per_ohm_m_s": {"best conducting": {"300 K": [0.12, 1.2, 12, 91], "600 K": [0.11, 1.1, 11, 90], "900 K": [0.12, 1.1, 10, 87]}, "second": {"300 K": [0.12, 1.2, 12, 86], "600 K": [0.11, 1.1, 11, 84], "900 K": [0.12, 1.1, 10, 81]}, "third": {"300 K": [0.009, 0.092, 1.1, 15], "600 K": [0.011, 0.11, 1.2, 15], "900 K": [0.015, 0.13, 1.3, 14]}}, "undoped_seebeck_coefficient_microvolt_per_K": {"600 K": -324, "900 K": -231}, "undoped_seebeck_coefficient_with_scattering_by_density_of_states_microvolt_per_K": {"600 K": -394, "900 K": -347}, "undoped_seebeck_coefficient_by_axis_microvolt_per_K": {"best conducting": {"600 K": -274, "900 K": -219}, "second": {"600 K": -520, "900 K": -361}, "third": {"600 K": 315, "900 K": 238}}, "undoped_conductivity_over_relaxation_time_1e18_per_ohm_m_s": {"600 K": 0.00063, "900 K": 0.029}, "undoped_conductivity_over_relaxation_time_by_axis_1e18_per_ohm_m_s": {"best conducting": {"600 K": 0.00093, "900 K": 0.041}, "second": {"600 K": 0.00078, "900 K": 0.036}, "third": {"600 K": 0.00016, "900 K": 0.009}}, "undoped_carriers_of_each_sign_per_cm3": {"600 K": 5200000000000000.0, "900 K": 2.6e+17}, "fermi_level_above_the_conduction_band_bottom_eV": {"300 K": [-0.09, -0.02, 0.07, 0.35], "600 K": [-0.22, -0.1, 0.04, 0.34], "900 K": [-0.38, -0.2, 0.0, 0.33]}, "conductivity_mass_in_electron_masses": {"300 K": [0.34, 0.34, 0.35, 0.44], "600 K": [0.35, 0.35, 0.36, 0.45], "900 K": [0.37, 0.37, 0.38, 0.46]}, "seebeck_mass_in_electron_masses": {"300 K": [1.0, 0.99, 0.94, 0.88], "600 K": [0.93, 0.93, 0.91, 0.9], "900 K": [0.91, 0.91, 0.9, 0.92]}, "highest_power_factor_over_relaxation_time_1e10_W_per_m_K2_s": {"300 K": 12, "600 K": 28, "900 K": 47}, "doping_at_that_power_factor_per_cm3": {"300 K": 6e+19, "600 K": 2e+20, "900 K": 3e+20}, "seebeck_coefficient_at_that_power_factor_microvolt_per_K": {"300 K": -149, "600 K": -148, "900 K": -150}, "gap_of_these_bands_eV": 1.0}, "structure": {"cell": {"a": 8.185, "b": 3.503, "c": 6.198, "beta": 103.95}, "sites": [["Au", "2a", 0, 0, 0], ["Au", "2d", 0, 0.5, 0.5], ["S", "4i", 0.1454, 0, 0.7252]], "relaxed_in": "r²SCAN+rVV10", "starting_structure": "a calculated one from the Open Quantum Materials Database"}, "ground_state": {"method": "r²SCAN+rVV10", "program": "dft", "energy_above_hull_meV_per_atom": 0, "magnetic_order": "none"}, "notes_on_the_results": {"notes": ["The bands are r²SCAN's, corrected by a fit to HSE06's own levels at 74 k-points. Near the edges the fit misses a point that is left out of it by about 5 meV, on average.", "The bands have a gap of 1.00 eV, against a gap of 0.57 eV in r²SCAN with spin–orbit coupling.", "Within 0.3 eV of their bottom, the conduction bands have minima at a point near k = (0.98, 0.29, 0.02) (2 valleys). Here k is in the reciprocal axes of the conventional cell. Valleys with a barrier of under 15 meV between them count as one.", "The undoped crystal's own electrons and holes change the coefficient by 10 μV/K or more up to 10¹⁸ per cm³ at 900 K, and the second set's often at heavier doping and lower temperature too. Those values hang on the gap, and on giving electrons and holes the same relaxation time.", "The undoped values hang on the gap, and the coefficient above all on the assumption that electrons and holes have the same relaxation time. At 600 K they hold only for a perfect crystal, since a real one's defects can outnumber so few carriers. At 300 K the gap is too wide for the sums to give them.", "The remaining notes are on the crystal's structure and ground state.", "At its size, the gap in r²SCAN+rVV10 is typically 20 to 40% too narrow, by our tests, and can be under half the real one."]}, "run_times": {"this_property": ["r²SCAN single point, 2 runs (4 atoms): 7 s (120 k-points) and 11 s (480 k-points) on 4 vCPUs (Intel Xeon).", "r²SCAN single point with band energies, 3 runs (4 atoms, 240 k-points): from 10 s (bands at 41 k-points) to 16 s (bands at 370 k-points) on 4 vCPUs (Intel Xeon), summing to 40 s.", "r²SCAN+SOC single point with band energies, 7 runs (4 atoms, 240 k-points): from 4 s (bands at 25 k-points) to 10 s (bands at 261 k-points) on 16 vCPUs (AMD EPYC), summing to 54 s.", "Gaussian-process model of a hybrid's correction to the bands, 3 runs: 1 to 2 s each on 4 vCPUs (AMD EPYC), summing to 5 s.", "HSE06+SOC single point with band energies, 2 runs (4 atoms, 100 k-points, light settings): 17 s (bands at 19 k-points) and 20 s (bands at 24 k-points) on 16 vCPUs (AMD EPYC).", "BoltzTraP2, band interpolation and Boltzmann transport (4 atoms, 3 bands, 667 irreducible k-points): 11 s on 4 vCPUs (AMD EPYC).", "BoltzTraP2, band interpolation and search for valleys (4 atoms, 3 bands, 667 irreducible k-points): 9 s on 4 vCPUs (AMD EPYC).", "Together these used 30 vCPU-minutes."]}}